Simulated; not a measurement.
{"formula": "YbIrSi", "space_group": "Pnma", "property": "Bader charges", "method": {"name": "r²SCAN, with Bader's analysis of the density", "program": "our DFT code", "known_error": "In our tests on over 100 crystals, our DFT code's and VASP's mean charges of an element differed by 0.01 e in the median, and by about 0.3 e at most, in perchlorates, where our DFT code's match a calculation with all the electrons."}, "notes": ["A Bader charge is not an oxidation state: in a salt it's usually smaller, and in an alloy it also counts how the atoms share the space.", "Our own script averages the atoms' charges, and gives any maximum of the density on a bond between two like atoms of a non-metal or metalloid to those atoms.", "Electrons between the atoms, as in an electride, count as an atom's unless the density has a maximum there.", "The values leave out spin–orbit coupling.", "The remaining notes are on the crystal's structure and ground state.", "r²SCAN binds trivalent Yb too weakly, by about 0.6 eV for each Yb atom beyond its usual error, and divalent YbCl₂ by 0.4, in our tests against measurement. It also puts Yb's filled 4f levels too high, which narrows the gap of a compound of divalent Yb or closes it."], "caution": "The crystal's structure or ground state is in some doubt; see the notes after the results.", "structure": {"cell": {"a": 6.93, "b": 4.216, "c": 7.165}, "sites": [["Yb", "4c", 0.0009, 0.25, 0.1798], ["Ir", "4c", 0.1539, 0.25, 0.5674], ["Si", "4c", 0.3036, 0.25, 0.888]], "relaxed_in": "r²SCAN", "starting_structure": "a measured one from the Crystallography Open Database"}, "values": {"mean_charges_e": {"Yb": 1.45, "Ir": -1.73, "Si": 0.28}, "mean_basin_volumes_Å3": {"Yb": 14.4, "Ir": 23.7, "Si": 14.2}}, "ground_state": {"method": "r²SCAN", "program": "our DFT code", "energy_above_hull_meV_per_atom": 0, "magnetic_order": "antiferromagnetic", "kind_of_order_is_decided_in_this_method": false}, "notes_on_the_results": {"notes": ["The remaining notes are on the crystal's structure and ground state.", "The magnetic order is undecided, since the lowest states are too close to rank with confidence. DFT often gives a metal weak moments that the real one lacks, so this one's may not be real.", "Spin–orbit coupling takes the ground state's density of states at the Fermi level from 1.54 to 2.13 per eV per atom. So large a change may come from a sharp peak, and is then unreliable.", "Spin–orbit coupling takes the ground state's largest spin moment from 0.38 to 0.26 μB."]}, "run_times": {"this_property": ["Our DFT code, r²SCAN single point with Bader charges (24 atoms, 216 k-points, spin-polarised): 4.5 min on 16 vCPUs (AMD EPYC)."]}}